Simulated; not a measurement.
{"formula": "Ba2AgAu2", "space_group": "C2/m", "property": "orbital make-up of the electronic states", "method": {"name": "r²SCAN, with Löwdin's projections of the states", "program": "our DFT code", "known_error": "In our tests on 61 crystals, our DFT code and VASP agreed within 0.05 eV on a centre and 1 point on a share nine times in ten, but another choice of orbitals often changes a share by 10 to 60% of itself, and typically moves a centre by 0.1 eV, or by 0.3 for an early metal's d and 0.7 for a metal's p."}, "notes": ["Our DFT code projects the states on free atoms' orbitals, made orthogonal by Löwdin's method, and our own script averages over energy, so counts and shares are approximate.", "A shell's centre is the mean energy of the middle 80% of its filled states, over all its element's atoms, and its marks are the means around their 10% and 90% points. Its count includes its share of the bonds, so a formally empty shell has one too.", "Energies are from the Fermi level, and states are counted down to −12 eV, or −17 for Ba 5p. A shell may have gaps between its marks, so its centre is a mean and needn't be a level. Weight in a distant band can pull a mark far out, and the centre too.", "Densities of states are of both spins, and are converged to about 5%, except beside narrow peaks and in dips. Those at the Fermi level are averaged over about 0.1 eV, so beside a steep edge they take in its tail.", "The rest of the states lies in shells that aren't named, such as most elements' outer s, or in no orbital, as between the atoms. Most metals' empty p shells aren't projected on, so their neighbours' counts and shares take in part of that weight.", "The empty d shell of Ba is projected on for the shares, and not for the counts.", "The d shell of Ba is wide enough to take in part of the neighbours' states, so its weight at the Fermi level can be too high.", "These states are calculated without spin–orbit coupling, which would split Au 5d and Ba 5p."], "structure": {"cell": {"a": 11.983, "b": 4.739, "c": 12.407, "beta": 118.12}, "sites": [["Ba", "4i", 0.0866, 0, 0.3944], ["Ba", "4i", 0.3113, 0, 0.8589], ["Ag", "4i", 0.4123, 0, 0.1799], ["Au", "4i", 0.0516, 0, 0.918], ["Au", "4i", 0.3712, 0, 0.388]], "relaxed_in": "r²SCAN", "starting_structure": "a calculated one from the Alexandria database"}, "values": {"filled_shells": {"Ba 5p": {"electrons_per_atom": 6.0, "centre_eV": -14.23, "lower_mark_eV": -14.5, "upper_mark_eV": -14.0}, "Ag 4d": {"electrons_per_atom": 9.9, "centre_eV": -5.0, "lower_mark_eV": -5.7, "upper_mark_eV": -3.8}, "Au 5d": {"electrons_per_atom": 9.8, "centre_eV": -4.47, "lower_mark_eV": -5.4, "upper_mark_eV": -3.6}}, "states_at_the_fermi_level_per_eV_per_atom": 0.5, "mean_states_per_eV_per_atom_in_ranges_from_the_fermi_level": {"−1.5 to 0 eV": 0.32, "−0.3 to 0 eV": 0.41, "0 to 0.3 eV": 0.48, "0 to 1.5 eV": 0.81}, "shares_at_the_fermi_level_percent": {"Ba 5d": 60, "Au 5d": 3, "Ag 4d": 1, "the rest": 36}, "states_at_the_fermi_level_per_eV_per_atom_of_its_element": {"Ba 5d": 0.76, "Ag 4d": 0.025, "Au 5d": 0.04}}, "ground_state": {"method": "r²SCAN", "program": "our DFT code", "energy_above_hull_meV_per_atom": 14, "magnetic_order": "none"}, "notes_on_the_results": {"notes": ["Within 1.5 eV of the Fermi level the density of states, per eV and atom and averaged over about 0.1 eV, is highest (1.17) at +1.20 eV. Within 1.5 eV of the Fermi level it is lowest (0.18) at −1.00 eV."]}, "run_times": {"this_property": ["Our DFT code, r²SCAN single point with density of states, 2 runs (10 atoms, 8×8×8 k-mesh, 15×15×15 k-mesh for the density of states): 2.4 to 2.5 min each on 16 vCPUs (AMD EPYC).", "Of these, the runs added for the analysis of the shells (methods run: r²SCAN) used 41 vCPU-minutes.", "Of these, the runs added for the analysis of the Fermi level (methods run: r²SCAN) used 38 vCPU-minutes.", "A calculation may also rest on runs that weren't added for it."]}}